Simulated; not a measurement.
{"formula": "Ag7S2ClF2", "space_group": "Imm2", "property": "spin–orbit splittings at the band edges", "method": {"name": "r²SCAN with spin–orbit coupling", "program": "dft", "known_error": "In our tests on 11 semiconductors with no atom heavier than tellurium, r²SCAN's split-off energies were typically 5% under the measured ones (in Carrier and Wei, arXiv:cond-mat/0403409), while its gaps are usually too narrow, and its spin splittings have had only one test against measurement (Sakano et al., arXiv:1205.3005)."}, "notes": ["The bands, and so the gap, were made self-consistent with spin–orbit coupling, with no atom moved.", "Coordinates of k are in the reciprocal axes of the conventional cell.", "The remaining notes are on the crystal's structure and ground state.", "r²SCAN puts Cu's and Ag's filled d levels too high, so such a compound's gap is typically 0.6 to 1.1 eV too narrow, and can close."], "caution": "Some of these results are doubtful; see the notes after them.", "values": {"r²SCAN_gap_without_the_coupling_eV": 0.63, "r²SCAN_gap_with_the_coupling_eV": 0.62, "valence_top_at": "near k = (0.5, 0.08, 0.5)", "conduction_bottom_at": "Γ", "valence_spin_splitting_meV": 5, "valence_spin_splitting_coefficient_α_eV_Å": 0.1, "conduction_spin_splitting_meV": 0, "conduction_spin_splitting_coefficient_α_eV_Å": "under 0.05"}, "structure": {"cell": {"a": 4.796, "b": 18.727, "c": 4.818}, "sites": [["Ag", "2a", 0, 0, 0], ["Ag", "4d", 0, 0.1118, 0.491], ["Ag", "4d", 0, 0.2843, 0.9729], ["Ag", "4d", 0, 0.3887, 0.4453], ["S", "4d", 0, 0.1303, 0.9909], ["Cl", "2b", 0, 0.5, 0.9706], ["F", "4d", 0, 0.2499, 0.4808]], "relaxed_in": "r²SCAN", "starting_structure": "a calculated one from the Alexandria database"}, "ground_state": {"method": "r²SCAN", "program": "dft", "energy_above_hull_meV_per_atom": 36, "magnetic_order": "none"}, "notes_on_the_results": {"notes": ["r²SCAN's gap with the coupling, 0.62 eV, is well under HSE06's with spin–orbit coupling, 1.31, which can make the spin splittings many times too large.", "Without the coupling, neither edge is a threefold level that lies clear of the other bands, so no split-off energy is given.", "Spins at the valence edge: the band's two branches lie 5.0 meV apart. The edge lies 0.028 Å⁻¹ from the zone-boundary point k = (0.5, 0, 0.5), where time reversal makes them meet, and under 1 meV higher than the band there. Near that point they part by 2αk, with a linear coefficient α of 0.10 eV Å across [1 0 −2] and next to nothing along it. The spins circle round the point at right angles to k, in Rashba's pattern. Their component along any one axis makes up at most 55% of their squared length, with each direction of k weighted by its splitting squared. Rashba's pattern makes up 87% of the spins' squared length, with the same weights.", "Spins at the conduction edge: the band's two branches lie within 1 meV of each other. Near Γ they have no splitting that is linear in k, or one with a coefficient under 0.05 eV Å. The fit gives about 0.022, which is too small to be resolved here."]}, "run_times": {"this_property": ["r²SCAN+SOC single point with band energies (12 atoms, 64 k-points, with a search for the band edges over many further k-points): 45 s on 16 vCPUs (Intel Xeon)."]}}